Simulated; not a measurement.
{"formula": "Na2LiBiCl6", "space_group": "R3", "property": "electric field gradients and quadrupole couplings", "method": {"name": "r²SCAN+rVV10", "program": "dft", "known_error": "In our tests on 74 crystals, 83 quadrupole couplings of various elements lay typically 10% from the measured ones, and within 25% four times in five, though small ones can be far off."}, "notes": ["The gradients are for atoms at rest. Vzz is the tensor's principal value of largest size. A coupling is the size of eQVzz/h, for the isotope's tabulated quadrupole moment Q (Stone, IAEA, INDC(NDS)-0833, 2021, and for Bi arXiv:2503.19488). A site's number counts its element's sites in the structure's order. The gradients are calculated with harder PAW data than usual, which can change the gradients at elements other than Bi by about a tenth.", "Spin–orbit coupling is left out, which can move the gradients at and beside Bi. In our tests it moved some heavy elements' by next to nothing, and Bi's in Bi₂Se₃ by over half.", "The remaining notes are on the crystal's structure and ground state.", "Without spin–orbit coupling, the gap in r²SCAN+rVV10 of a compound of Pb, Bi or Po can be far wider than the real one, as it is in PbTe and Bi₂Te₃.", "With spin–orbit coupling a gap in r²SCAN+rVV10 is usually too narrow, so it needn't be nearer the real one than the gap without."], "structure": {"cell": {"a": 6.827, "c": 18.246}, "sites": [["Na", "3a", 0, 0, 0], ["Na", "3a", 0, 0, 0.498], ["Li", "3a", 0, 0, 0.2048], ["Bi", "3a", 0, 0, 0.6971], ["Cl", "9b", 0.0331, 0.691, 0.2692], ["Cl", "9b", 0.0438, 0.3576, 0.7734]], "relaxed_in": "r²SCAN+rVV10", "starting_structure": "a calculated one from the Alexandria database"}, "values": {"sites": {"Na1": {"Vzz_1e21_V_per_m2": 0.133, "asymmetry": 0.0, "isotope": "23Na", "quadrupole_coupling_size_MHz": 0.334, "highest_NQR_line_MHz": 0.167}, "Na2": {"Vzz_1e21_V_per_m2": 0.43, "asymmetry": 0.0, "isotope": "23Na", "quadrupole_coupling_size_MHz": 1.07, "highest_NQR_line_MHz": 0.535}, "Li": {"Vzz_1e21_V_per_m2": 0.012, "asymmetry": 0.0, "isotope": "7Li", "quadrupole_coupling_size_MHz": 0.012, "highest_NQR_line_MHz": 0.006}, "Bi": {"Vzz_1e21_V_per_m2": 0.39, "asymmetry": 0.0, "Vzz_axis": "along c", "isotope": "209Bi", "quadrupole_coupling_size_MHz": 3.98, "highest_NQR_line_MHz": 0.663}, "Cl1": {"Vzz_1e21_V_per_m2": 8.69, "asymmetry": 0.28, "isotope": "35Cl", "quadrupole_coupling_size_MHz": 17.2, "highest_NQR_line_MHz": 8.69}, "Cl2": {"Vzz_1e21_V_per_m2": 9.42, "asymmetry": 0.21, "isotope": "35Cl", "quadrupole_coupling_size_MHz": 18.6, "highest_NQR_line_MHz": 9.38}}}, "ground_state": {"method": "r²SCAN+rVV10", "program": "dft", "energy_above_hull_meV_per_atom": 14, "magnetic_order": "none"}, "notes_on_the_results": {"notes": ["By Löwdin's projections, Bi's p orbital along the axis of Vzz holds 0.60 electrons, and the two across it 0.60 each on average. These counts move charge from anions to cations, so they compare only between sites with like neighbours, and to about 0.03 electron. In our tests an imbalance of under 0.2 electron followed the gradient poorly."]}, "run_times": {"this_property": ["r²SCAN+rVV10 single point with electric field gradients (10 atoms, 196 k-points, 800 eV cutoff): 92 s on 4 vCPUs (Intel Xeon).", "r²SCAN+rVV10 single point (10 atoms, 196 k-points): 38 s on 4 vCPUs (Intel Xeon).", "Together these used 8.7 vCPU-minutes."]}}